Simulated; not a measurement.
{"formula": "Rb3PaU2O9", "space_group": "P-3m1", "property": "orbital make-up of the electronic states", "method": {"name": "r²SCAN, with Löwdin's projections of the states", "program": "our DFT code", "known_error": "In our tests on 61 crystals, our DFT code and VASP agreed within 0.05 eV on a centre and 1 point on a share nine times in ten, but another choice of orbitals often changes a share by 10 to 60% of itself, and typically moves a centre by 0.1 eV, or by 0.3 for an early metal's d and 0.7 for a metal's p."}, "notes": ["Our DFT code projects the states on free atoms' orbitals, made orthogonal by Löwdin's method, and our own script averages over energy, so counts and shares are approximate.", "A shell's centre is the mean energy of the middle 80% of its filled states, over all its element's atoms, and its marks are the means around their 10% and 90% points. Its count includes its share of the bonds, so a formally empty shell has one too.", "What a shell has below the lowest energy that is counted, as in the 2s bands of N, O and F, is left out, so its count can be short.", "Energies are from the valence-band top, and states are counted down to −12 eV, or −17 for Rb 4p. A shell may have gaps between its marks, so its centre is a mean and needn't be a level. Weight in a distant band can pull a mark far out, and the centre too.", "In reality the 5f states of Pa and U are much changed by spin–orbit coupling and by correlation, which are left out, so their figures are only a rough guide.", "The shares of the highest filled and the lowest empty state are means over any states that are degenerate with them. Those within 0.3 eV can differ, since a flatter band nearby can outweigh that state.", "The rest of the states lies in shells that aren't named, such as most elements' outer s, or in no orbital, as between the atoms. Most metals' empty p shells aren't projected on, so their neighbours' counts and shares take in part of that weight.", "The d shells of Pa and U are wide enough to take in part of the neighbours' states, so their weight in the filled states can be too high.", "These states are calculated without spin–orbit coupling, which would split Rb 4p.", "The remaining notes are on the crystal's structure and ground state.", "Few compounds of Pa have been made, so a missing competing phase is likelier than usual.", "A partly filled 5f shell has several states in r²SCAN, and a calculation can end in one that is up to 0.1 eV per atom above the lowest, with another gap and another ranking of the magnetic orders.", "The ground state's moments on uranium are the spins alone, without the orbital moments that spin–orbit coupling brings. The real moments on uranium, and their order, may be quite different, or they may vanish.", "r²SCAN puts the filled 5f levels of uranium too high and the empty ones too low, so the real gap may be much wider than r²SCAN's, as it was by 1.5 to 2 eV in our tests of three dioxides.", "With spin–orbit coupling a gap in r²SCAN is usually too narrow, so it needn't be nearer the real one than the gap without.", "r²SCAN can choose the wrong magnetic order, or give one to a crystal that really has none."], "values": {"filled_shells": {"Rb 4p": {"electrons_per_atom": 5.9, "centre_eV": -10.53, "lower_mark_eV": -10.7, "upper_mark_eV": -10.2}, "Pa 6d": {"electrons_per_atom": 1.7, "centre_eV": -4.37, "lower_mark_eV": -6.8, "upper_mark_eV": -3.3}, "Pa 5f": {"electrons_per_atom": 1.5, "centre_eV": -3.25, "lower_mark_eV": -4.2, "upper_mark_eV": -2.2}, "U 6d": {"electrons_per_atom": 1.6, "centre_eV": -4.34, "lower_mark_eV": -6.8, "upper_mark_eV": -3.3}, "U 5f": {"electrons_per_atom": 2.6, "centre_eV": -1.97, "lower_mark_eV": -4.0, "upper_mark_eV": 0.0}, "O 2p": {"electrons_per_atom": 4.7, "centre_eV": -3.37, "lower_mark_eV": -4.8, "upper_mark_eV": -2.2}}, "shares_within_0.3_eV_of_the_valence_band_top_percent": {"U 5f": 99}, "shares_within_0.3_eV_of_the_conduction_band_bottom_percent": {"U 5f": 67, "Pa 5f": 27, "O 2p": 3, "U 6d": 1, "Pa 6d": 1, "the rest": 2}, "shares_of_the_highest_filled_state_percent": {"U 5f": 99, "the rest": 1}, "shares_of_the_lowest_empty_state_percent": {"U 5f": 74, "Pa 5f": 16, "O 2p": 2, "the rest": 7}}, "structure": {"cell": {"a": 6.149, "c": 7.532}, "sites": [["Rb", "1a", 0, 0, 0], ["Rb", "2d", "1/3", "2/3", 0.3323], ["Pa", "1b", 0, 0, 0.5], ["U", "2d", "1/3", "2/3", 0.8346], ["O", "3e", 0.5, 0, 0], ["O", "6i", 0.1676, 0.8324, 0.668]], "relaxed_in": "r²SCAN", "starting_structure": "a calculated one from the Alexandria database"}, "ground_state": {"method": "r²SCAN", "program": "our DFT code", "energy_above_hull_meV_per_atom": 0, "magnetic_order": "antiferromagnetic"}, "notes_on_the_results": {"notes": ["The highest energy at which Rb 4p holds most of the states is −10.40 eV, and the next band begins 4.65 eV above that."]}, "run_times": {"this_property": ["Our DFT code, r²SCAN single point with density of states (15 atoms, 100 k-points, 968-point k-mesh for the density of states, spin-polarised): 1.8 min on 16 vCPUs (Intel Xeon)."]}}